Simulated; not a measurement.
{"material": "amorphous Be₀.₈Ta₀.₂O₁.₁₁N₀.₁₂ on Ge", "family": "amorphous insulators on silicon, germanium and other cubic channels", "design": {"channel": "Ge", "host": "Be", "guest": "Ta", "share": 0.2, "nitrogen": 0.1}, "what": "one periodic stack of amorphous Be₀.₈Ta₀.₂O₁.₁₁N₀.₁₂ and Ge(001), with two interfaces", "formula": "Be60Ta15Ge88N11O97", "method": "A stack is periodic, with two abrupt interfaces on Ge(001), and has no native oxide, interlayer, hydrogen or fixed charge. The insulator has just enough extra anions to take the electrons of the faces' cut bonds. The insulator was melted and quenched between the faces by the learned potential PET-MAD, with every mass set to 25 u, under restraints that keep the channel whole, its back bonds free of anions, the anions apart and the film unpolarised. Then r²SCAN relaxed it for up to about eight steps at one k-point, with the channel's inner planes held, and lined up the two sides by the potentials at their atoms. The insulator's edges are medians over 6 cells of the glass alone, which PET-MAD quenched and r²SCAN relaxed. They are from PBE0 with 1/ε∞ of exact exchange, in one snapshot of PET-MAD's zero-point and 300 K vibrations. The channel's edges are HSE06's at r²SCAN's lattice, with the valence edge raised as spin–orbit coupling raises r²SCAN's. The code is our DFT code, but for the channel's lattice and spin–orbit shift and the glass's ε∞, which are VASP's.", "check_against_measurements": {"summary": "This method failed its check, against internal photoemission from one group on 12 channels and photoemission from seven groups on silicon. Between channels, a change in the insulator's conduction edge over the channel's valence edge was 0.68 eV off (root mean square), where 0.5 was allowed and predicting no change gives 0.70. A change of insulator was 0.69 eV off for electrons, against 0.64, and 0.87 for holes, against 0.92. Without silica, both were about twice as far off as predicting no change. Against internal photoemission, the conduction edges of insulators other than silica lay 0.5 eV too low on silicon, on average, and 0.5 eV too high on germanium. Barriers for holes were 0.7 eV too high on average, and Al₂O₃'s and HfO₂'s on silicon 0.9 to 2.3 eV too high. Nine of the alloy channels weren't compared, SiGe among them. The channel's gap, which the barrier for electrons subtracts, is unchecked, as are the density, the permittivity and the bonds.", "properties": {}}, "caveats": ["The potential feels no long-range field, and it sets where the ions near the interface end up, and so the interface's dipole. Melting eight pairs again in r²SCAN moved their mean barriers by up to 0.7 eV, and the standard errors leave that out.", "A stack has a gap if r²SCAN gives it over 0.3 eV at its one k-point. The others are averaged in, and the mean is unsound if they are the majority.", "By our own rule, a cell is partly crystallised if its cations' strongest Bragg peak is over half a perfect crystal's. Glassy ones have 0.15 to 0.4 of it, and some lie between.", "The hybrid's gaps of these glasses can miss those of real films by about 2 eV either way. Silica's is 9.9 eV against a measured 8.9 (Afanas'ev and Stesmans, 2000)."], "this_stack": {"electron_barrier_ev": 2.634, "hole_barrier_ev": 2.711, "r2scan_gap_at_one_k_point_ev": 0.822}, "mean_of_all_stacks": {"electron_barrier_ev": 2.541, "hole_barrier_ev": 2.804, "percent_with_a_gap": 90.0}, "partly_crystallised": false, "strongest_bragg_peak_of_the_cations": 0.138, "mean_atom_of_the_channel_faces": {"bonds_to_insulator_anions": 2.062, "bonds_to_insulator_cations": 0.062, "bonds_along_the_face": 0.0, "share_with_under_four_bonds": 0.0}, "largest_force_left_ev_angstrom": 0.152, "quench_ps": 15.3, "structure_from_learned_potential": {"lattice_angstrom": [[11.361, 0.0, 0.0], [0.0, 11.361, 0.0], [0.0, 0.0, 31.399]], "sites_fractional": [["Ge", 0.9878, 0.9857, 0.4559], ["Ge", 0.2661, 0.2869, 0.4547], ["Ge", 0.983, 0.4784, 0.4585], ["Ge", 0.2682, 0.7619, 0.4488], ["Ge", 0.4754, 0.9591, 0.4557], ["Ge", 0.7791, 0.2786, 0.4368], ["Ge", 0.4842, 0.497, 0.4547], ["Ge", 0.7559, 0.7852, 0.451], ["Ge", 0.1285, 0.3887, 0.407], ["Ge", 0.3729, 0.1234, 0.4151], ["Ge", 0.1237, 0.8735, 0.4084], ["Ge", 0.3803, 0.6293, 0.4043], ["Ge", 0.6205, 0.3888, 0.4059], ["Ge", 0.8972, 0.1293, 0.4028], ["Ge", 0.6183, 0.8833, 0.4022], ["Ge", 0.8792, 0.6315, 0.4137], ["Ge", 0.014, 0.2587, 0.36], ["Ge", 0.2488, 0.0048, 0.3648], ["Ge", 0.0004, 0.7487, 0.3636], ["Ge", 0.2534, 0.5063, 0.3611], ["Ge", 0.4981, 0.2479, 0.365], ["Ge", 0.7556, 0.0066, 0.3615], ["Ge", 0.5035, 0.7496, 0.3596], ["Ge", 0.753, 0.5102, 0.3635], ["Ge", 0.125, 0.125, 0.3166], ["Ge", 0.375, 0.375, 0.3166], ["Ge", 0.125, 0.625, 0.3166], ["Ge", 0.375, 0.875, 0.3166], ["Ge", 0.625, 0.125, 0.3166], ["Ge", 0.875, 0.375, 0.3166], ["Ge", 0.625, 0.625, 0.3166], ["Ge", 0.875, 0.875, 0.3166], ["Ge", 0.0, 0.0, 0.2714], ["Ge", 0.25, 0.25, 0.2714], ["Ge", 0.0, 0.5, 0.2714], ["Ge", 0.25, 0.75, 0.2714], ["Ge", 0.5, 0.0, 0.2714], ["Ge", 0.75, 0.25, 0.2714], ["Ge", 0.5, 0.5, 0.2714], ["Ge", 0.75, 0.75, 0.2714], ["Ge", 0.125, 0.375, 0.2261], ["Ge", 0.375, 0.125, 0.2261], ["Ge", 0.125, 0.875, 0.2261], ["Ge", 0.375, 0.625, 0.2261], ["Ge", 0.625, 0.375, 0.2261], ["Ge", 0.875, 0.125, 0.2261], ["Ge", 0.625, 0.875, 0.2261], ["Ge", 0.875, 0.625, 0.2261], ["Ge", 0.0, 0.25, 0.1809], ["Ge", 0.25, 0.0, 0.1809], ["Ge", 0.0, 0.75, 0.1809], ["Ge", 0.25, 0.5, 0.1809], ["Ge", 0.5, 0.25, 0.1809], ["Ge", 0.75, 0.0, 0.1809], ["Ge", 0.5, 0.75, 0.1809], ["Ge", 0.75, 0.5, 0.1809], ["Ge", 0.125, 0.125, 0.1357], ["Ge", 0.375, 0.375, 0.1357], ["Ge", 0.125, 0.625, 0.1357], ["Ge", 0.375, 0.875, 0.1357], ["Ge", 0.625, 0.125, 0.1357], ["Ge", 0.875, 0.375, 0.1357], ["Ge", 0.625, 0.625, 0.1357], ["Ge", 0.875, 0.875, 0.1357], ["Ge", 0.0038, 0.9966, 0.0874], ["Ge", 0.2556, 0.2422, 0.0888], ["Ge", 0.0014, 0.4974, 0.0918], ["Ge", 0.2523, 0.7452, 0.0908], ["Ge", 0.5011, 0.9982, 0.0905], ["Ge", 0.7482, 0.2544, 0.091], ["Ge", 0.5076, 0.4933, 0.0885], ["Ge", 0.7508, 0.7509, 0.089], ["Ge", 0.1213, 0.365, 0.0479], ["Ge", 0.386, 0.1193, 0.0412], ["Ge", 0.1393, 0.8706, 0.0418], ["Ge", 0.3854, 0.6258, 0.0467], ["Ge", 0.6227, 0.3614, 0.0401], ["Ge", 0.8754, 0.1363, 0.0471], ["Ge", 0.6259, 0.8801, 0.0439], ["Ge", 0.8787, 0.6216, 0.046], ["Ge", 0.9728, 0.2821, 0.998], ["Ge", 0.2658, 0.9949, 0.9909], ["Ge", 0.0349, 0.705, 0.997], ["Ge", 0.2527, 0.4937, 0.0093], ["Ge", 0.5436, 0.1969, 0.9918], ["Ge", 0.7488, 0.0182, 0.0017], ["Ge", 0.473, 0.7791, 0.9999], ["Ge", 0.7577, 0.4922, 0.0002], ["O", 0.8882, 0.8237, 0.6117], ["Ta", 0.6953, 0.378, 0.8428], ["O", 0.7616, 0.9666, 0.8463], ["Be", 0.351, 0.5991, 0.8678], ["O", 0.2615, 0.7179, 0.6255], ["O", 0.7313, 0.5738, 0.9518], ["Be", 0.9667, 0.4265, 0.5535], ["O", 0.0991, 0.7253, 0.783], ["Be", 0.5806, 0.8005, 0.6584], ["Be", 0.0254, 0.6668, 0.8183], ["Ta", 0.9132, 0.4783, 0.7575], ["O", 0.8352, 0.7362, 0.8691], ["Be", 0.4554, 0.1762, 0.6416], ["N", 0.3774, 0.849, 0.4791], ["O", 0.7588, 0.3238, 0.6334], ["O", 0.53, 0.9151, 0.6811], ["Be", 0.4049, 0.79, 0.5265], ["O", 0.4406, 0.8969, 0.8894], ["Be", 0.637, 0.6542, 0.9306], ["O", 0.2581, 0.55, 0.761], ["O", 0.457, 0.5383, 0.8486], ["Be", 0.3798, 0.4303, 0.6469], ["Be", 0.3413, 0.3264, 0.9301], ["O", 0.8709, 0.3697, 0.4688], ["O", 0.3936, 0.5643, 0.6795], ["Ta", 0.7091, 0.4743, 0.6023], ["Be", 0.3384, 0.6377, 0.721], ["Be", 0.3096, 0.2635, 0.8623], ["Ta", 0.1104, 0.3411, 0.6528], ["O", 0.9996, 0.8853, 0.9048], ["Ta", 0.6971, 0.0661, 0.8961], ["Be", 0.4447, 0.4015, 0.8415], ["Be", 0.9698, 0.5921, 0.6627], ["O", 0.774, 0.1091, 0.7757], ["O", 0.7376, 0.9211, 0.5526], ["O", 0.4652, 0.1351, 0.7819], ["Be", 0.9972, 0.3092, 0.8248], ["O", 0.6605, 0.731, 0.6989], ["Be", 0.3374, 0.8341, 0.8529], ["N", 0.5598, 0.3394, 0.8145], ["Be", 0.5815, 0.0493, 0.6779], ["O", 0.121, 0.9155, 0.7382], ["Be", 0.9598, 0.754, 0.8913], ["O", 0.4611, 0.2611, 0.9511], ["Be", 0.6256, 0.8537, 0.5276], ["Be", 0.9973, 0.8265, 0.6389], ["O", 0.3883, 0.3765, 0.4713], ["O", 0.4019, 0.7101, 0.7581], ["Be", 0.1304, 0.6506, 0.7426], ["O", 0.0602, 0.6909, 0.8651], ["Be", 0.1939, 0.7052, 0.8762], ["O", 0.3469, 0.1183, 0.6143], ["O", 0.8343, 0.9295, 0.4717], ["O", 0.0054, 0.4627, 0.6491], ["O", 0.0733, 0.3436, 0.5676], ["Ta", 0.4273, 0.442, 0.5508], ["O", 0.5931, 0.3932, 0.5731], ["O", 0.1926, 0.125, 0.5585], ["O", 0.2285, 0.8462, 0.8881], ["O", 0.9268, 0.3219, 0.7295], ["O", 0.3021, 0.3543, 0.822], ["O", 0.2956, 0.7341, 0.5461], ["Be", 0.1993, 0.522, 0.9336], ["O", 0.2746, 0.9573, 0.6702], ["Be", 0.4324, 0.0428, 0.8785], ["Be", 0.5529, 0.8184, 0.9064], ["O", 0.3057, 0.6988, 0.8373], ["N", 0.6551, 0.1021, 0.9643], ["O", 0.0976, 0.0659, 0.8853], ["O", 0.5263, 0.7803, 0.5505], ["O", 0.5002, 0.7056, 0.635], ["Ta", 0.7354, 0.1768, 0.612], ["O", 0.2918, 0.4354, 0.9585], ["O", 0.1093, 0.016, 0.9792], ["Be", 0.5267, 0.2773, 0.905], ["O", 0.2626, 0.498, 0.5361], ["Be", 0.32, 0.1787, 0.5715], ["Ta", 0.1956, 0.0398, 0.6268], ["Be", 0.3275, 0.8999, 0.9209], ["N", 0.3209, 0.111, 0.8538], ["O", 0.4573, 0.119, 0.6909], ["O", 0.8475, 0.458, 0.5709], ["O", 0.0894, 0.9401, 0.8228], ["O", 0.4126, 0.5183, 0.6035], ["Be", 0.781, 0.9888, 0.7983], ["Be", 0.9713, 0.0831, 0.6584], ["Be", 0.8329, 0.2002, 0.8054], ["O", 0.9169, 0.5883, 0.8067], ["O", 0.3521, 0.939, 0.7389], ["O", 0.0299, 0.4882, 0.5125], ["Be", 0.3733, 0.6401, 0.6312], ["O", 0.2231, 0.7216, 0.7086], ["O", 0.1896, 0.6569, 0.4783], ["O", 0.0319, 0.216, 0.9514], ["Be", 0.8131, 0.0791, 0.7299], ["O", 0.7694, 0.2013, 0.8534], ["N", 0.9832, 0.1648, 0.8058], ["Be", 0.037, 0.9708, 0.7079], ["Be", 0.1761, 0.7106, 0.6625], ["O", 0.8711, 0.956, 0.9727], ["O", 0.9903, 0.293, 0.8746], ["N", 0.9551, 0.0868, 0.7136], ["O", 0.1732, 0.9171, 0.5809], ["O", 0.6907, 0.5505, 0.8329], ["Be", 0.5232, 0.5922, 0.6647], ["O", 0.9633, 0.6767, 0.9439], ["O", 0.6722, 0.9026, 0.9089], ["O", 0.8588, 0.1175, 0.9141], ["Be", 0.4349, 0.2586, 0.7003], ["Be", 0.1371, 0.0037, 0.5421], ["Be", 0.802, 0.7326, 0.6304], ["Be", 0.8191, 0.6072, 0.8447], ["Ta", 0.9293, 0.5139, 0.9289], ["O", 0.6595, 0.6203, 0.5738], ["O", 0.7846, 0.5318, 0.7294], ["Ta", 0.727, 0.0443, 0.509], ["O", 0.6365, 0.5238, 0.6582], ["N", 0.5104, 0.5471, 0.5085], ["O", 0.2584, 0.6044, 0.9025], ["O", 0.1509, 0.597, 0.9831], ["Be", 0.3251, 0.6513, 0.7911], ["O", 0.6814, 0.8075, 0.6212], ["O", 0.0261, 0.5664, 0.7263], ["O", 0.3539, 0.859, 0.9728], ["O", 0.3805, 0.2839, 0.5534], ["Be", 0.2305, 0.1164, 0.8978], ["O", 0.0447, 0.9483, 0.6567], ["Be", 0.4201, 0.8452, 0.7696], ["Be", 0.4865, 0.2713, 0.7787], ["O", 0.7391, 0.1637, 0.5527], ["O", 0.5578, 0.8755, 0.7726], ["Be", 0.4033, 0.9857, 0.6955], ["O", 0.4463, 0.3104, 0.6552], ["O", 0.8322, 0.6185, 0.6523], ["Be", 0.2394, 0.8769, 0.716], ["N", 0.3988, 0.3298, 0.742], ["Ta", 0.3268, 0.0653, 0.7938], ["Be", 0.1298, 0.2399, 0.5434], ["Be", 0.0988, 0.8607, 0.7827], ["Ta", 0.2542, 0.3763, 0.7647], ["O", 0.3552, 0.9032, 0.8118], ["O", 0.0479, 0.0114, 0.5063], ["O", 0.206, 0.1659, 0.7675], ["O", 0.5982, 0.6995, 0.8845], ["O", 0.0741, 0.3742, 0.7894], ["Be", 0.6036, 0.6487, 0.5271], ["O", 0.8545, 0.0821, 0.6301], ["O", 0.4146, 0.3346, 0.885], ["O", 0.6446, 0.3465, 0.8991], ["Be", 0.7766, 0.8819, 0.596], ["N", 0.0908, 0.1667, 0.6411], ["Ta", 0.9921, 0.0263, 0.9379], ["O", 0.2973, 0.0348, 0.9346], ["Be", 0.7332, 0.5927, 0.6883], ["O", 0.0448, 0.7081, 0.6543], ["O", 0.7179, 0.1679, 0.4696], ["N", 0.5798, 0.9791, 0.4998], ["O", 0.7992, 0.887, 0.7648], ["O", 0.6805, 0.7433, 0.4979], ["Be", 0.1498, 0.4211, 0.5283], ["O", 0.1531, 0.3242, 0.7121], ["O", 0.591, 0.1161, 0.631], ["Ta", 0.0353, 0.2068, 0.7494], ["Be", 0.7538, 0.843, 0.8708], ["Be", 0.0874, 0.301, 0.9113], ["O", 0.5484, 0.7392, 0.9537], ["O", 0.2237, 0.2591, 0.9058], ["Be", 0.8829, 0.2184, 0.8816], ["Be", 0.584, 0.7268, 0.5942], ["O", 0.0808, 0.4485, 0.9224], ["O", 0.1728, 0.2946, 0.5008], ["N", 0.8809, 0.4049, 0.9752], ["Be", 0.0538, 0.0676, 0.8339], ["O", 0.8531, 0.4972, 0.8793], ["O", 0.8406, 0.3528, 0.805], ["Be", 0.5767, 0.6026, 0.8515], ["Ta", 0.6658, 0.8736, 0.7313], ["O", 0.2469, 0.4028, 0.6358], ["Be", 0.113, 0.9169, 0.8727], ["Be", 0.2391, 0.7882, 0.5851], ["O", 0.5459, 0.1232, 0.8858], ["Be", 0.2436, 0.6282, 0.5216], ["O", 0.7035, 0.0276, 0.7036]]}, "structure_after_r2scan": {"lattice_angstrom": [[11.361, 0.0, 0.0], [0.0, 11.361, 0.0], [0.0, 0.0, 31.399]], "sites_fractional": [["Ge", 0.9802, 0.9872, 0.4555], ["Ge", 0.2611, 0.2872, 0.454], ["Ge", 0.9796, 0.4812, 0.457], ["Ge", 0.2621, 0.7634, 0.4481], ["Ge", 0.4694, 0.9591, 0.4547], ["Ge", 0.7762, 0.28, 0.437], ["Ge", 0.4758, 0.4976, 0.4552], ["Ge", 0.7493, 0.7844, 0.4513], ["Ge", 0.1263, 0.3908, 0.4068], ["Ge", 0.369, 0.1236, 0.4156], ["Ge", 0.1179, 0.8752, 0.4084], ["Ge", 0.3758, 0.6314, 0.4044], ["Ge", 0.6156, 0.3895, 0.4073], ["Ge", 0.8916, 0.1314, 0.4026], ["Ge", 0.6145, 0.883, 0.4026], ["Ge", 0.8756, 0.6342, 0.414], ["Ge", 0.013, 0.2582, 0.3598], ["Ge", 0.247, 0.0043, 0.3645], ["Ge", 0.9983, 0.7483, 0.3629], ["Ge", 0.2529, 0.506, 0.3603], ["Ge", 0.4964, 0.2479, 0.3649], ["Ge", 0.7537, 0.0047, 0.3613], ["Ge", 0.5025, 0.7482, 0.3591], ["Ge", 0.7505, 0.5083, 0.3636], ["Ge", 0.125, 0.125, 0.3166], ["Ge", 0.375, 0.375, 0.3166], ["Ge", 0.125, 0.625, 0.3166], ["Ge", 0.375, 0.875, 0.3166], ["Ge", 0.625, 0.125, 0.3166], ["Ge", 0.875, 0.375, 0.3166], ["Ge", 0.625, 0.625, 0.3166], ["Ge", 0.875, 0.875, 0.3166], ["Ge", 0.0, 0.0, 0.2714], ["Ge", 0.25, 0.25, 0.2714], ["Ge", 0.0, 0.5, 0.2714], ["Ge", 0.25, 0.75, 0.2714], ["Ge", 0.5, 0.0, 0.2714], ["Ge", 0.75, 0.25, 0.2714], ["Ge", 0.5, 0.5, 0.2714], ["Ge", 0.75, 0.75, 0.2714], ["Ge", 0.125, 0.375, 0.2261], ["Ge", 0.375, 0.125, 0.2261], ["Ge", 0.125, 0.875, 0.2261], ["Ge", 0.375, 0.625, 0.2261], ["Ge", 0.625, 0.375, 0.2261], ["Ge", 0.875, 0.125, 0.2261], ["Ge", 0.625, 0.875, 0.2261], ["Ge", 0.875, 0.625, 0.2261], ["Ge", 0.0, 0.25, 0.1809], ["Ge", 0.25, 0.0, 0.1809], ["Ge", 0.0, 0.75, 0.1809], ["Ge", 0.25, 0.5, 0.1809], ["Ge", 0.5, 0.25, 0.1809], ["Ge", 0.75, 0.0, 0.1809], ["Ge", 0.5, 0.75, 0.1809], ["Ge", 0.75, 0.5, 0.1809], ["Ge", 0.125, 0.125, 0.1357], ["Ge", 0.375, 0.375, 0.1357], ["Ge", 0.125, 0.625, 0.1357], ["Ge", 0.375, 0.875, 0.1357], ["Ge", 0.625, 0.125, 0.1357], ["Ge", 0.875, 0.375, 0.1357], ["Ge", 0.625, 0.625, 0.1357], ["Ge", 0.875, 0.875, 0.1357], ["Ge", 0.0031, 0.9966, 0.0878], ["Ge", 0.2536, 0.2435, 0.0893], ["Ge", 0.9992, 0.4985, 0.092], ["Ge", 0.25, 0.746, 0.0909], ["Ge", 0.4992, 0.9979, 0.0903], ["Ge", 0.747, 0.2558, 0.0913], ["Ge", 0.5055, 0.4943, 0.0894], ["Ge", 0.7481, 0.7523, 0.0895], ["Ge", 0.1153, 0.3629, 0.0479], ["Ge", 0.3798, 0.1175, 0.0416], ["Ge", 0.1338, 0.8681, 0.0415], ["Ge", 0.3802, 0.6229, 0.047], ["Ge", 0.6179, 0.3621, 0.0406], ["Ge", 0.8722, 0.1345, 0.0477], ["Ge", 0.6206, 0.8767, 0.0428], ["Ge", 0.8734, 0.6221, 0.0468], ["Ge", 0.9646, 0.2812, 0.9988], ["Ge", 0.2574, 0.9929, 0.9926], ["Ge", 0.0286, 0.7032, 0.9989], ["Ge", 0.245, 0.4935, 0.0108], ["Ge", 0.5358, 0.1984, 0.9937], ["Ge", 0.7414, 0.0197, 0.0032], ["Ge", 0.4651, 0.7731, 0.9994], ["Ge", 0.7528, 0.4932, 0.0019], ["O", 0.8676, 0.8266, 0.6161], ["Ta", 0.685, 0.3742, 0.8443], ["O", 0.7306, 0.9506, 0.8489], ["Be", 0.344, 0.5987, 0.8706], ["O", 0.2422, 0.7123, 0.6254], ["O", 0.7258, 0.5777, 0.9535], ["Be", 0.9559, 0.4282, 0.5511], ["O", 0.0915, 0.7221, 0.7856], ["Be", 0.5634, 0.7985, 0.6587], ["Be", 0.0168, 0.6621, 0.8205], ["Ta", 0.9033, 0.4748, 0.7589], ["O", 0.8284, 0.73, 0.8722], ["Be", 0.442, 0.1737, 0.644], ["N", 0.3703, 0.8511, 0.4789], ["O", 0.7487, 0.3275, 0.6332], ["O", 0.5147, 0.9118, 0.6824], ["Be", 0.3952, 0.7927, 0.5261], ["O", 0.4298, 0.8959, 0.8908], ["Be", 0.6351, 0.6586, 0.9312], ["O", 0.2467, 0.55, 0.763], ["O", 0.4566, 0.5406, 0.8558], ["Be", 0.3641, 0.4261, 0.6481], ["Be", 0.332, 0.3239, 0.932], ["O", 0.8703, 0.3713, 0.4677], ["O", 0.3779, 0.5633, 0.6802], ["Ta", 0.7007, 0.477, 0.6025], ["Be", 0.3241, 0.6372, 0.7213], ["Be", 0.2995, 0.2629, 0.8639], ["Ta", 0.0953, 0.3384, 0.6569], ["O", 0.9931, 0.8822, 0.9068], ["Ta", 0.6847, 0.0577, 0.8982], ["Be", 0.4383, 0.4043, 0.8453], ["Be", 0.9486, 0.5889, 0.6535], ["O", 0.7597, 0.0987, 0.7789], ["O", 0.7304, 0.9157, 0.5521], ["O", 0.457, 0.1338, 0.784], ["Be", 0.9814, 0.3057, 0.8265], ["O", 0.6502, 0.7277, 0.6975], ["Be", 0.3264, 0.8322, 0.8542], ["N", 0.548, 0.3419, 0.816], ["Be", 0.5684, 0.0461, 0.6799], ["O", 0.1061, 0.9105, 0.7396], ["Be", 0.9515, 0.7525, 0.8933], ["O", 0.4512, 0.259, 0.9529], ["Be", 0.6184, 0.8528, 0.5267], ["Be", 0.9801, 0.8261, 0.6408], ["O", 0.3831, 0.3746, 0.4717], ["O", 0.3857, 0.7111, 0.7585], ["Be", 0.1209, 0.6463, 0.7453], ["O", 0.0514, 0.6858, 0.8674], ["Be", 0.1844, 0.7022, 0.8783], ["O", 0.3336, 0.1168, 0.6161], ["O", 0.8292, 0.9255, 0.4716], ["O", 0.9902, 0.46, 0.6495], ["O", 0.0595, 0.3425, 0.5644], ["Ta", 0.4177, 0.439, 0.5518], ["O", 0.582, 0.3949, 0.5738], ["O", 0.1806, 0.1257, 0.5594], ["O", 0.2189, 0.8433, 0.8897], ["O", 0.9172, 0.3173, 0.7309], ["O", 0.2913, 0.3573, 0.8247], ["O", 0.2869, 0.7345, 0.5463], ["Be", 0.1909, 0.5182, 0.935], ["O", 0.261, 0.9531, 0.671], ["Be", 0.4209, 0.0422, 0.8804], ["Be", 0.54, 0.8217, 0.909], ["O", 0.2988, 0.6955, 0.839], ["N", 0.6487, 0.1061, 0.9665], ["O", 0.0879, 0.0636, 0.8866], ["O", 0.5161, 0.7835, 0.5498], ["O", 0.4831, 0.7036, 0.6346], ["Ta", 0.7221, 0.1778, 0.6144], ["O", 0.2834, 0.4335, 0.9601], ["O", 0.0998, 0.0194, 0.9808], ["Be", 0.5172, 0.2734, 0.9067], ["O", 0.2529, 0.4965, 0.5362], ["Be", 0.3065, 0.1791, 0.5736], ["Ta", 0.1825, 0.0372, 0.6279], ["Be", 0.3175, 0.8978, 0.9226], ["N", 0.3105, 0.1101, 0.8553], ["O", 0.4417, 0.1157, 0.693], ["O", 0.837, 0.4612, 0.5695], ["O", 0.0772, 0.9361, 0.8247], ["O", 0.3959, 0.5134, 0.6047], ["Be", 0.7588, 0.9775, 0.8014], ["Be", 0.958, 0.082, 0.6608], ["Be", 0.8193, 0.1911, 0.8077], ["O", 0.9084, 0.5839, 0.8089], ["O", 0.3363, 0.9382, 0.7402], ["O", 0.0232, 0.4932, 0.5113], ["Be", 0.3558, 0.6371, 0.6314], ["O", 0.2064, 0.7183, 0.709], ["O", 0.1887, 0.6547, 0.4775], ["O", 0.0198, 0.2146, 0.9519], ["Be", 0.7994, 0.0717, 0.7327], ["O", 0.7564, 0.196, 0.8549], ["N", 0.9688, 0.16, 0.8079], ["Be", 0.0218, 0.9664, 0.7097], ["Be", 0.1575, 0.7053, 0.663], ["O", 0.8624, 0.9536, 0.9745], ["O", 0.9773, 0.2896, 0.8763], ["N", 0.9403, 0.0818, 0.7158], ["O", 0.1612, 0.9153, 0.5813], ["O", 0.6846, 0.5486, 0.8358], ["Be", 0.5071, 0.5886, 0.664], ["O", 0.9583, 0.6774, 0.9462], ["O", 0.6579, 0.9014, 0.9171], ["O", 0.8476, 0.1093, 0.9144], ["Be", 0.4184, 0.2557, 0.7027], ["Be", 0.1277, 0.0036, 0.5427], ["Be", 0.7789, 0.7342, 0.6316], ["Be", 0.8142, 0.6016, 0.8474], ["Ta", 0.9228, 0.5148, 0.9305], ["O", 0.6444, 0.6216, 0.5741], ["O", 0.778, 0.53, 0.7282], ["Ta", 0.7223, 0.0428, 0.5098], ["O", 0.6201, 0.5204, 0.6586], ["N", 0.5001, 0.5466, 0.5092], ["O", 0.2496, 0.6024, 0.9046], ["O", 0.1442, 0.5974, 0.9848], ["Be", 0.3094, 0.6533, 0.7919], ["O", 0.6611, 0.8098, 0.6209], ["O", 0.0226, 0.5567, 0.7319], ["O", 0.3468, 0.8562, 0.9739], ["O", 0.3697, 0.2817, 0.5546], ["Be", 0.2194, 0.1144, 0.8992], ["O", 0.031, 0.9463, 0.6584], ["Be", 0.4056, 0.8448, 0.7705], ["Be", 0.4732, 0.2711, 0.7809], ["O", 0.7242, 0.1576, 0.5556], ["O", 0.543, 0.8734, 0.7731], ["Be", 0.3887, 0.9828, 0.6968], ["O", 0.431, 0.3078, 0.6577], ["O", 0.8115, 0.6115, 0.6471], ["Be", 0.2243, 0.874, 0.7171], ["N", 0.3831, 0.3268, 0.7446], ["Ta", 0.3178, 0.0641, 0.7953], ["Be", 0.1188, 0.2389, 0.5417], ["Be", 0.0869, 0.8575, 0.7846], ["Ta", 0.2406, 0.3769, 0.7679], ["O", 0.3432, 0.9016, 0.8134], ["O", 0.0405, 0.0112, 0.5061], ["O", 0.1931, 0.1607, 0.7704], ["O", 0.6067, 0.7169, 0.8823], ["O", 0.062, 0.3683, 0.7919], ["Be", 0.5933, 0.6484, 0.5271], ["O", 0.8418, 0.0852, 0.6328], ["O", 0.4047, 0.3322, 0.8869], ["O", 0.6342, 0.3446, 0.9006], ["Be", 0.7591, 0.882, 0.5968], ["N", 0.0796, 0.1651, 0.6435], ["Ta", 0.9823, 0.0234, 0.9395], ["O", 0.2874, 0.032, 0.936], ["Be", 0.7182, 0.5867, 0.688], ["O", 0.0253, 0.7037, 0.6539], ["O", 0.727, 0.17, 0.4728], ["N", 0.5767, 0.9786, 0.498], ["O", 0.7832, 0.8784, 0.7667], ["O", 0.672, 0.7407, 0.4977], ["Be", 0.1399, 0.4204, 0.5271], ["O", 0.1425, 0.3203, 0.7152], ["O", 0.5782, 0.1167, 0.6342], ["Ta", 0.0228, 0.2006, 0.7518], ["Be", 0.7231, 0.8176, 0.874], ["Be", 0.0761, 0.2982, 0.9123], ["O", 0.5296, 0.7275, 0.9511], ["O", 0.2133, 0.2568, 0.9076], ["Be", 0.8707, 0.2127, 0.8829], ["Be", 0.5673, 0.7277, 0.5937], ["O", 0.0723, 0.4457, 0.9243], ["O", 0.1653, 0.2937, 0.4995], ["N", 0.8746, 0.4058, 0.977], ["Be", 0.0425, 0.0638, 0.8355], ["O", 0.8469, 0.4909, 0.8814], ["O", 0.8295, 0.3481, 0.8068], ["Be", 0.5744, 0.6071, 0.8534], ["Ta", 0.652, 0.8679, 0.732], ["O", 0.2308, 0.3968, 0.6382], ["Be", 0.1031, 0.9147, 0.8744], ["Be", 0.226, 0.7858, 0.5852], ["O", 0.5345, 0.1207, 0.8888], ["Be", 0.2382, 0.6265, 0.5213], ["O", 0.6896, 0.0234, 0.7058]]}, "definitions": "The barrier for holes is the channel's valence edge less the insulator's, and that for electrons is the insulator's conduction edge less the channel's. By our own rule, the glass's valence edge passes over one filled level for every 20 anions, which in oxides usually puts it 0.2 to 0.7 eV under the highest, and with nitrogen can put it further. Its conduction edge passes over up to as many empty levels that are spread over fewer than ten atoms.", "run_times": ["r²SCAN and HSE06 on the channel's crystal in our DFT code (8 atoms): 44 s on 16 vCPUs (Intel Xeon).", "melt, quench and vibrations of the glass with PET-MAD, 6 runs (134 atoms): 3,016 to 3,770 s each on 4 vCPUs (AMD EPYC).", "r²SCAN relaxation of the glass in our DFT code, 6 runs (134 atoms): 160 to 392 s each on 16 vCPUs (AMD EPYC, Intel Xeon).", "levels of the glass in our DFT code, once with HSE06 and twice with dielectric-dependent PBE0, 6 runs (134 atoms): 211 to 524 s each on 16 vCPUs (AMD EPYC, Intel Xeon).", "melt and quench of the insulator on the channel with PET-MAD, 10 runs (271 atoms): 754 to 2,541 s each on 16 vCPUs (AMD EPYC, Intel Xeon).", "r²SCAN relaxation of the stack in our DFT code, 10 runs (271 atoms): 244 to 403 s each on 16 vCPUs (AMD EPYC, Intel Xeon)."]}